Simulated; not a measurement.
{"formula": "RbAgPdF5", "space_group": "Imma", "property": "magnetic ground state among collinear orders", "method": {"name": "r²SCAN", "program": "dft", "known_error": "On oxides and halides that come out as metals without a U in our tests, it told rightly whether a magnet has a net moment or is an antiferromagnet in 25 of 44, and gave moments to 32 of 38 that have no magnetic order. Its competing phases and elements may have used any of our builds. Put on one zero, their energies agreed within 0.13 meV per atom in nine of ten, but about one magnetic run in fifty ended in another state."}, "notes": ["The moments are spins alone, and a site's is that within a sphere whose radius is about 0.4 of its atom's shortest bond.", "A label such as F1 counts that element's sites, in the structure's order.", "Without a U, r²SCAN can turn an insulating oxide or halide with moments into a metal.", "r²SCAN can give a metal moments that are too large, or that the real one lacks, and can choose the wrong order."], "caution": "Some of these results are doubtful; see the notes after them.", "values": {"magnetic_order": "ferromagnetic", "kind_of_order_is_decided_in_this_method": true, "net_moment_μB_per_formula_unit": 1.0, "magnetisation_T": 0.086, "site_moments_μB": {"Ag": 0.42, "Pd": 0.22, "F1": 0.16}, "spin_polarisation_at_fermi_level_percent": -99, "whole_band_gap_of_the_insulating_spin_eV": 1.89, "list_of_orders": [{"order": "spins opposed in half of the Ag–Pd pairs at 3.73 Å, all of the Ag–Ag pairs at 3.91 Å, 2/3 at 6.36 Å and none of the Pd–Pd pairs at 6.75 Å (0.3 μB on Ag)", "energy_meV_per_magnetic_atom": -3.5}, {"order": "spins opposed in half of the Ag–Pd pairs at 3.73 Å, all of the Ag–Ag pairs at 3.91 Å, none at 6.36 Å and all of the Pd–Pd pairs at 6.75 Å (0.3 μB on Ag)", "energy_meV_per_magnetic_atom": -3.5}, {"order": "parallel spins (0.1 μB on Ag)", "energy_meV_per_magnetic_atom": 0}]}, "structure": {"cell": {"a": 6.377, "b": 7.743, "c": 11.015}, "sites": [["Rb", "4e", 0, 0.25, 0.5863], ["Ag", "4a", 0, 0, 0], ["Pd", "4c", 0.25, 0.25, 0.25], ["F", "4e", 0, 0.25, 0.9212], ["F", "16j", 0.2225, 0.0726, 0.3749]], "relaxed_in": "r²SCAN", "starting_structure": "a calculated one, made by putting other elements into a structure from the Materials Project or the Crystallography Open Database and relaxing it with the learned potential PET-OMat"}, "ground_state": {"method": "r²SCAN", "program": "dft", "energy_above_hull_meV_per_atom": 55}, "notes_on_the_results": {"notes": ["By their coarse meshes of k-points, the list's energies can be several meV off.", "The polarisation is averaged over about 0.1 eV, and is negative since it favours the minority spin.", "This is the lowest state found from 12 collinear starts. The list's distances and energies, per Ag or Pd atom, are from rougher runs with fewer k-points, on the structure to which parallel spins first relaxed. With the full k-points, and relaxed only where that promised a gain, the best other state lies 7.4 meV per Ag or Pd atom higher. The list leaves out further states, from +0.1 up.", "It is a half-metal, with its gap in the majority spin."]}}